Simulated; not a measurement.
{"material": "amorphous SiO₂/largely crystalline HfO₂ with an oxide layer of 75% Rb and 25% Y", "family": "dipole layers between amorphous silica and largely crystalline hafnia", "design": {"dopant": "Rb", "codopant": "Y", "share": 25}, "added_cations_1e14_per_cm2": {"Rb": 5.44, "Y": 1.81}, "method": "Learned potentials made this structure. NEP89 quenched the two films, and PET-MAD relaxed them, and then, with every mass set to 25 u, melted the middle of the stack at 5000 K, held it at 3200 K for 4.5 ps, cooled it to 1400 K in 9 ps and then to 100 K, and relaxed it. r²SCAN at 500 eV (PAW, Γ point, dipole correction) then relaxed it for up to 12 steps, towards 0.12 eV/Å. Atoms tagged 0 stayed where the potentials put them, and those tagged 2 moved as one body. The undoped stacks' and crystalline oxides' values were calculated beforehand in the DFT code, with the same PAW files. A threshold shift is the vacuum step of a blank, which is the same stack with a layer of HfO₂, less this stack's.", "check_against_measurements": "This method missed its check: for six elements, differences between mean shifts were 0.32 V off, where 0.25 was allowed and predicting no change gives 0.44. That supports a large change's direction, and not its size. The other quantities are unchecked. No measured shift was compared for Rb. Measured with Y alone, in other stacks: −0.14 V for 0.1 nm of its oxide, and −0.22 V for 0.7 nm (Zheng et al., IEEE Transactions on Electron Devices, 2022).", "limits": "There is no silicon channel, gate metal or fixed charge, and the layer was put at the interface by hand. The potentials have no explicit long-range electrostatics. PET-MAD's energies favour large dipoles more than r²SCAN's do, so it probably exaggerates differences between layers. The slab's free faces can set its gap. The melt's height is fixed by an assumed volume for each oxide, which the added thickness mostly repeats.", "note": "This is one small glass. Its step scatters from glass to glass by 0.6 to 1.2 V, depending on the layer, so only the mean of many is a prediction. A state's shares are as the DFT code divides it among the atoms, and another division would give other shares.", "zero_of_the_shifts": "The blank only adds HfO₂ to HfO₂, which should shift nothing, yet its vacuum step lies 0.26 ± 0.05 V from that of the stack with no layer, for an unknown cause. So the zero of these shifts is unsure by about that much, and those from the blank were mostly more negative than the measured ones.", "threshold_shift_of_all_cells_V": {"mean": -1.668, "standard_error": 0.107, "cells": 122, "mean_from_the_stack_with_no_layer": -1.406}, "r2SCAN": {"vacuum_step_hafnia_less_silica_eV": -1.231, "slab_gap_eV": 3.47, "highest_filled_state_shares": {"Si": 0.05, "O": 0.94, "Hf": 0.0, "Y": 0.0, "Rb": 0.01}, "lowest_empty_state_shares": {"Si": 0.0, "O": 0.41, "Hf": 0.58, "Y": 0.0, "Rb": 0.01}, "threshold_shift_V": -0.686, "largest_force_left_eV_per_angstrom": 0.089, "dopants": {"Rb": {"effective_coordination_number": 5.83, "oxygen_bond_angstrom": 2.95, "share_of_its_oxygens_on_Si": 0.58, "share_of_its_oxygens_on_Hf": 0.54}, "Y": {"effective_coordination_number": 3.97, "oxygen_bond_angstrom": 2.17, "share_of_its_oxygens_on_Si": 0.75, "share_of_its_oxygens_on_Hf": 0.25}}, "Si_O_Si_bridges": 43, "oxygens_on_one_Si": 10, "O_O_bonds": 0}, "structure_from_the_learned_potentials": {"cell_angstrom": [10.5, 10.5, 29.0], "elements": "Si Si O O Si O Si O O O O O Si O O O Si O O O O Si O O Si O O O O O Si O O O O O O Si O O Si O O O Si O O O O O O Si O Si O O O Si O Si Si O Si Si Si Si Si O Si O Si O O O O Hf O Hf O O Hf O O Hf Hf Hf O Hf Hf O Hf O O O O O O O O Hf Hf O O O Hf Hf O Hf O O O O O Hf O O Hf Hf O O O Hf O O O O O Hf O O O Hf Hf O O O O Hf Hf Hf O O O O Y O O O O Rb Rb O Rb Rb Y O Rb Rb", "tags": "11101100101010010100111100111001100011101110011100100000011110100000011022212222111112112111122221212221221222112112221111211121112221221121212111111111111111", "positions_angstrom": [[5.358, 1.445, 13.752], [9.29, 4.007, 11.176], [9.588, 7.684, 9.786], [8.092, 8.083, 7.582], [0.085, 2.27, 8.831], [9.103, 7.814, 12.338], [3.524, 4.917, 7.607], [3.116, 3.634, 6.663], [10.163, 5.55, 14.549], [4.098, 6.416, 5.115], [4.04, 4.909, 11.785], [0.769, 2.7, 5.686], [10.052, 7.076, 11.214], [2.774, 8.664, 6.085], [2.64, 6.227, 7.248], [7.27, 1.362, 9.806], [5.498, 5.743, 5.747], [10.211, 3.096, 10.2], [1.29, 6.825, 5.159], [4.812, 10.078, 5.679], [1.782, 9.107, 9.968], [4.068, 5.464, 10.297], [9.895, 5.49, 11.122], [2.723, 0.994, 10.146], [6.309, 0.128, 5.873], [5.06, 5.32, 7.254], [6.463, 7.954, 13.091], [3.4, 6.949, 10.169], [3.295, 4.568, 9.167], [6.863, 2.955, 7.317], [2.055, 2.389, 6.642], [4.964, 1.878, 8.777], [3.168, 8.513, 12.243], [10.346, 6.828, 7.5], [1.585, 2.335, 8.2], [8.13, 5.674, 8.594], [9.187, 3.479, 15.412], [6.572, 0.357, 10.94], [5.11, 10.379, 10.38], [6.619, 6.899, 5.691], [9.037, 4.442, 14.105], [0.125, 0.707, 9.305], [7.263, 6.825, 10.868], [3.594, 10.123, 8.114], [2.75, 7.057, 5.854], [7.729, 4.17, 10.705], [5.604, 5.369, 9.745], [7.451, 9.511, 11.15], [6.418, 1.572, 5.114], [9.166, 7.465, 5.259], [0.812, 0.311, 11.869], [3.431, 10.082, 6.508], [10.021, 4.987, 5.749], [7.791, 7.989, 5.974], [2.642, 0.963, 6.144], [6.151, 4.342, 5.14], [6.517, 0.387, 7.458], [2.416, 7.979, 10.946], [1.09, 7.257, 11.595], [1.285, 0.128, 10.391], [4.063, 0.616, 9.326], [9.66, 3.036, 7.669], [7.17, 5.505, 9.93], [9.029, 7.041, 8.421], [10.364, 6.546, 5.889], [6.956, 3.012, 5.683], [6.589, 1.735, 8.344], [8.534, 3.008, 5.287], [9.867, 3.431, 6.094], [9.408, 3.56, 12.73], [7.526, 8.059, 11.892], [7.341, 9.453, 5.421], [6.022, 7.442, 23.88], [8.414, 9.191, 21.873], [3.214, 0.441, 23.827], [0.069, 4.839, 16.46], [5.692, 2.192, 22.069], [9.831, 0.438, 22.358], [6.021, 0.442, 23.88], [3.164, 9.192, 21.87], [0.08, 9.171, 19.701], [1.979, 3.286, 19.579], [5.605, 2.397, 18.826], [3.767, 2.044, 19.357], [0.052, 2.467, 19.235], [7.165, 9.191, 23.457], [1.808, 7.369, 19.895], [4.678, 10.074, 16.737], [4.58, 7.442, 22.353], [1.655, 9.898, 18.885], [3.184, 8.869, 19.677], [3.896, 0.864, 13.418], [1.813, 5.846, 16.434], [5.692, 5.691, 22.068], [3.164, 2.192, 21.871], [0.772, 0.438, 23.883], [3.164, 5.695, 21.871], [9.056, 9.289, 18.441], [8.462, 3.942, 23.832], [2.425, 5.304, 19.967], [1.917, 5.688, 23.458], [6.021, 3.942, 23.882], [0.442, 9.19, 22.07], [10.194, 0.588, 20.253], [7.166, 5.691, 23.458], [1.917, 2.189, 23.458], [3.485, 5.652, 18.416], [7.166, 2.19, 23.458], [0.772, 3.939, 23.886], [3.212, 3.941, 23.826], [4.563, 7.386, 20.274], [4.3, 4.186, 20.261], [8.413, 2.192, 21.874], [3.719, 6.7, 16.561], [3.652, 1.124, 17.525], [3.213, 7.442, 23.829], [9.829, 7.439, 22.358], [4.58, 3.942, 22.354], [4.113, 0.289, 20.203], [9.877, 4.088, 20.214], [7.058, 4.506, 19.641], [5.478, 5.832, 19.284], [0.441, 5.689, 22.071], [7.128, 7.154, 19.509], [9.325, 5.694, 17.736], [6.991, 0.378, 20.226], [0.441, 2.19, 22.073], [7.301, 9.202, 19.301], [8.629, 2.218, 18.619], [5.604, 6.239, 17.372], [0.773, 7.439, 23.883], [1.918, 9.188, 23.457], [9.829, 3.939, 22.359], [3.851, 8.535, 17.842], [8.462, 7.442, 23.833], [8.463, 0.44, 23.831], [6.373, 9.646, 17.627], [8.678, 5.771, 19.631], [4.581, 0.443, 22.355], [7.224, 2.303, 19.937], [5.692, 9.192, 22.067], [9.727, 7.378, 20.299], [8.413, 5.693, 21.873], [4.361, 5.674, 15.024], [4.671, 9.239, 13.416], [6.347, 0.965, 12.455], [4.067, 8.598, 15.398], [0.494, 3.09, 17.404], [5.455, 3.002, 14.059], [2.971, 3.094, 15.661], [7.645, 7.375, 15.835], [7.589, 5.124, 13.957], [6.687, 3.758, 16.586], [0.895, 9.026, 13.812], [5.512, 5.085, 13.382], [5.767, 0.462, 15.061], [8.626, 0.866, 16.24], [2.073, 2.812, 12.138]]}, "structure_after_r2SCAN": {"cell_angstrom": [10.5, 10.5, 29.0], "elements": "Si Si O O Si O Si O O O O O Si O O O Si O O O O Si O O Si O O O O O Si O O O O O O Si O O Si O O O Si O O O O O O Si O Si O O O Si O Si Si O Si Si Si Si Si O Si O Si O O O O Hf O Hf O O Hf O O Hf Hf Hf O Hf Hf O Hf O O O O O O O O Hf Hf O O O Hf Hf O Hf O O O O O Hf O O Hf Hf O O O Hf O O O O O Hf O O O Hf Hf O O O O Hf Hf Hf O O O O Y O O O O Rb Rb O Rb Rb Y O Rb Rb", "tags": "11101100101010010100111100111001100011101110011100100000011110100000011022212222111112112111122221212221221222112112221111211121112221221121212111111111111111", "positions_angstrom": [[5.705, 1.704, 13.565], [9.417, 4.071, 11.151], [9.593, 7.752, 9.75], [8.092, 8.083, 7.582], [0.095, 2.262, 8.832], [9.21, 7.846, 12.265], [3.524, 4.917, 7.607], [3.116, 3.634, 6.663], [10.571, 5.882, 14.292], [4.098, 6.416, 5.115], [4.119, 5.028, 11.8], [0.769, 2.7, 5.686], [10.162, 7.129, 11.134], [2.774, 8.664, 6.085], [2.64, 6.227, 7.248], [7.381, 1.38, 9.72], [5.498, 5.743, 5.747], [10.286, 3.113, 10.19], [1.29, 6.825, 5.159], [4.812, 10.078, 5.679], [1.85, 9.125, 9.925], [4.13, 5.491, 10.285], [9.975, 5.555, 10.939], [2.773, 0.987, 10.171], [6.309, 0.128, 5.873], [5.06, 5.32, 7.254], [6.576, 8.1, 13.008], [3.532, 7.005, 10.092], [3.317, 4.594, 9.18], [6.863, 2.955, 7.317], [2.055, 2.389, 6.642], [4.984, 1.879, 8.805], [3.293, 8.565, 12.176], [10.346, 6.828, 7.5], [1.585, 2.335, 8.2], [8.13, 5.674, 8.594], [9.607, 3.894, 15.356], [6.715, 0.352, 10.821], [5.198, 10.385, 10.366], [6.619, 6.899, 5.691], [9.401, 4.758, 14.003], [0.157, 0.714, 9.358], [7.266, 6.765, 10.933], [3.594, 10.123, 8.114], [2.75, 7.057, 5.854], [7.827, 4.175, 10.754], [5.666, 5.292, 9.739], [7.558, 9.481, 10.966], [6.418, 1.572, 5.114], [9.166, 7.465, 5.259], [0.911, 0.212, 11.925], [3.431, 10.082, 6.508], [10.021, 4.987, 5.749], [7.791, 7.989, 5.974], [2.642, 0.963, 6.144], [6.151, 4.342, 5.14], [6.517, 0.387, 7.458], [2.53, 8.012, 10.888], [1.208, 7.255, 11.502], [1.33, 0.117, 10.422], [4.095, 0.6, 9.333], [9.66, 3.036, 7.669], [7.223, 5.466, 9.943], [9.029, 7.041, 8.421], [10.364, 6.546, 5.889], [6.956, 3.012, 5.683], [6.589, 1.735, 8.344], [8.534, 3.008, 5.287], [9.867, 3.431, 6.094], [9.686, 3.731, 12.707], [7.642, 8.093, 11.813], [7.341, 9.453, 5.421], [6.675, 7.878, 23.637], [9.067, 9.627, 21.63], [3.867, 0.877, 23.584], [0.584, 5.278, 16.234], [6.346, 2.628, 21.826], [10.484, 0.874, 22.115], [6.674, 0.878, 23.637], [3.817, 9.628, 21.628], [0.726, 9.591, 19.432], [2.595, 3.715, 19.346], [6.225, 2.805, 18.639], [4.383, 2.477, 19.138], [0.668, 2.91, 18.975], [7.818, 9.627, 23.214], [2.428, 7.807, 19.704], [5.221, 10.47, 16.534], [5.233, 7.878, 22.11], [2.306, 10.262, 18.576], [3.821, 9.292, 19.463], [4.205, 1.164, 13.309], [2.291, 6.355, 16.169], [6.346, 6.127, 21.825], [3.817, 2.629, 21.628], [1.425, 0.874, 23.64], [3.817, 6.131, 21.628], [9.719, 9.727, 18.145], [9.115, 4.378, 23.589], [3.043, 5.741, 19.745], [2.57, 6.125, 23.215], [6.674, 4.379, 23.639], [1.095, 9.626, 21.827], [10.869, 1.016, 19.997], [7.82, 6.127, 23.215], [2.57, 2.625, 23.215], [4.045, 6.082, 18.159], [7.819, 2.626, 23.216], [1.425, 4.376, 23.643], [3.865, 4.377, 23.583], [5.177, 7.785, 20.041], [4.918, 4.638, 20.009], [9.066, 2.628, 21.631], [4.249, 7.1, 16.325], [4.26, 1.556, 17.309], [3.866, 7.878, 23.586], [10.482, 7.875, 22.115], [5.234, 4.378, 22.111], [4.743, 0.717, 19.966], [10.508, 4.535, 19.962], [7.673, 4.94, 19.403], [6.091, 6.259, 19.007], [1.094, 6.125, 21.828], [7.73, 7.592, 19.217], [9.919, 6.183, 17.511], [7.665, 0.788, 19.952], [1.094, 2.626, 21.83], [7.948, 9.636, 18.975], [9.253, 2.649, 18.371], [6.18, 6.613, 17.09], [1.426, 7.875, 23.64], [2.571, 9.624, 23.214], [10.482, 4.375, 22.116], [4.552, 8.91, 17.669], [9.116, 7.878, 23.59], [9.116, 0.876, 23.588], [6.998, 10.101, 17.331], [9.28, 6.214, 19.402], [5.234, 0.879, 22.112], [7.864, 2.726, 19.706], [6.345, 9.628, 21.824], [10.334, 7.821, 20.052], [9.066, 6.129, 21.63], [4.818, 5.97, 14.838], [4.826, 9.515, 13.169], [6.595, 1.008, 12.301], [4.448, 8.988, 15.22], [1.113, 3.565, 17.157], [5.878, 3.27, 13.74], [3.441, 3.469, 15.425], [8.122, 7.736, 15.551], [7.953, 5.422, 13.823], [7.041, 4.021, 16.306], [1.143, 8.665, 13.96], [5.872, 5.395, 13.145], [6.189, 0.823, 14.883], [9.2, 1.229, 15.931], [2.199, 2.856, 12.101]]}, "run_times": ["melt and quench of 2 cells with the learned potential PET-MAD, 64 runs (158 atoms): 3,027 to 5,849 s each on 4 vCPUs (AMD EPYC).", "r²SCAN relaxation, 123 runs (158 atoms): 144 to 1,060 s each on 16 vCPUs (AMD EPYC, Intel Xeon).", "HSE06 single point, 4 runs (158 atoms): 428 to 952 s each on 16 vCPUs (AMD EPYC, Intel Xeon)."]}